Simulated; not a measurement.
{"material": "Au(111) on NbSi₂(0001) (C40 structure)", "family": "metal films on silicides and a germanide", "design": {"metal": "Au(111)", "substrate": "NbSi2(0001)"}, "interface": "Au(111) on NbSi₂(0001) (C40 structure)", "metal_structure": "fcc", "model": "A clean film on a clean face, at 0 K. It is strained to a common cell with at least six of its atoms to a layer, and never to a smaller one or a multiple of that, even where the two lattices match, so it usually meets the face at many different sites. The work of adhesion is the work to part them, or twice the metal's surface energy if that is less. The contact angle follows from it by the Young–Dupré equation.", "method": "r²SCAN+rVV10 with PAW at 450 eV, in the DFT code. The learned potential PET-MAD searched for the face's reconstruction and the film's placing, and DFT relaxed the lowest that it found, with the ceramic's lower half held and the film's outer layers rigid. There is no dipole correction. Each material's crystal and surface energy, and an insulator's band edges, were calculated once beforehand, and aren't among this design's timed runs.", "check_against_measurements": {"summary": "No measurement of wetting was found for these crystals, so the values are unchecked. On insulating oxides and halides, the same method's changes were 0.73 J/m² off, against 0.84 for predicting none.", "properties": {}}, "work_of_adhesion_J_per_m2": 2.45, "work_to_part_J_per_m2": 2.62, "work_to_part_before_sides_relax_J_per_m2": 2.88, "work_to_part_by_PET_MAD_J_per_m2": 2.08, "given_back_as_sides_relax_J_per_m2": {"film": 0.19, "ceramic": 0.08}, "contact_angle_degrees": 0, "metal_surface_energy_J_per_m2": 1.22, "ceramic_surface_energy_mean_of_both_faces_J_per_m2": 2.64, "first_layer_above_highest_ceramic_atom_angstrom": 2.14, "first_layer_to_nearest_ceramic_atom": {"Au–Nb": {"least_angstrom": 2.73, "mean_angstrom": 2.95, "film_atoms": 19, "film_atoms_near_the_least": 17, "near_means_within_angstrom": 0.35}, "Au–Si": {"least_angstrom": 2.4, "mean_angstrom": 2.69, "film_atoms": 19, "film_atoms_near_the_least": 15, "near_means_within_angstrom": 0.35}}, "in_the_top_angstrom_of_a_cell_of_the_bare_face": "2 Si and 1 Nb", "area_angstrom2": 138.7, "film_principal_strains": [0.0014, 0.0014], "angle_as_laid_between_film_shortest_in_plane_bond_and_face_shortest_repeat_degrees": 17.5, "k_mesh": [3, 3, 1], "crystals": ["NbSi₂ is indexed in P6222, with a = 4.783 Å, c = 6.579 Å, as DFT relaxed it. It started from the Crystallography Open Database's entry 1532204, which PET-MAD relaxed first."], "structure_relaxed_by_PET_MAD": {"cell_angstrom": [[-11.958, 4.143, 0.0], [2.392, -12.428, 0.0], [0.0, 0.0, 31.65]], "elements": ["Nb", "Nb", "Nb", "Nb", "Nb", "Nb", "Nb", "Si", "Si", "Si", "Si", "Si", "Si", "Si", "Si", "Si", "Si", "Si", "Si", "Si", "Si", "Nb", "Nb", "Nb", "Nb", "Nb", "Nb", "Nb", "Si", "Si", "Si", "Si", "Si", "Si", "Si", "Si", "Si", "Si", "Si", "Si", "Si", "Si", "Nb", "Nb", "Nb", "Nb", "Nb", "Nb", "Nb", "Si", "Si", "Si", "Si", "Si", "Si", "Si", "Si", "Si", "Si", "Si", "Si", "Si", "Si", "Nb", "Nb", "Nb", "Nb", "Nb", "Nb", "Nb", "Si", "Si", "Si", "Si", "Si", "Si", "Si", "Si", "Si", "Si", "Si", "Si", "Si", "Si", "Nb", "Nb", "Nb", "Nb", "Nb", "Nb", "Nb", "Si", "Si", "Si", "Si", "Si", "Si", "Si", "Si", "Si", "Si", "Si", "Si", "Si", "Si", "Nb", "Nb", "Nb", "Nb", "Nb", "Nb", "Nb", "Si", "Si", "Si", "Si", "Si", "Si", "Si", "Si", "Si", "Si", "Si", "Si", "Si", "Si", "Au", "Au", "Au", "Au", "Au", "Au", "Au", "Au", "Au", "Au", "Au", "Au", "Au", "Au", "Au", "Au", "Au", "Au", "Au", "Au", "Au", "Au", "Au", "Au", "Au", "Au", "Au", "Au", "Au", "Au", "Au", "Au", "Au", "Au", "Au", "Au", "Au", "Au", "Au", "Au", "Au", "Au", "Au", "Au", "Au", "Au", "Au", "Au", "Au", "Au", "Au", "Au", "Au", "Au", "Au", "Au", "Au", "Au", "Au", "Au", "Au", "Au", "Au", "Au", "Au", "Au", "Au", "Au", "Au", "Au", "Au", "Au", "Au", "Au", "Au", "Au"], "positions_angstrom": [[-3.587, -6.212, 5.577], [-5.978, -2.069, 5.577], [-8.37, 2.074, 5.577], [-10.762, -2.069, 5.577], [-1.195, -2.069, 5.577], [-1.195, -10.354, 5.577], [-8.37, -6.212, 5.577], [-1.224, -7.607, 5.501], [-3.615, -3.465, 5.501], [-6.007, 0.678, 5.501], [-8.399, -3.465, 5.501], [-10.79, 0.678, 5.501], [1.168, -11.75, 5.501], [-6.007, -7.607, 5.501], [-5.949, -4.814, 5.5], [-8.341, -0.672, 5.5], [-10.733, 3.471, 5.5], [-1.166, -4.814, 5.5], [-3.558, -0.672, 5.5], [-3.558, -8.957, 5.5], [1.226, -8.957, 5.5], [-5.979, -6.212, 7.74], [-8.371, -2.07, 7.74], [-10.763, 2.073, 7.74], [-1.196, -6.212, 7.74], [-3.588, -2.07, 7.74], [-3.588, -10.355, 7.74], [1.196, -10.355, 7.74], [-3.517, -4.806, 7.698], [-5.909, -0.663, 7.698], [-5.909, -8.948, 7.698], [-10.692, -0.663, 7.698], [-1.125, -0.663, 7.698], [-1.125, -8.948, 7.698], [-8.3, -4.806, 7.698], [-3.659, -7.618, 7.698], [-6.05, -3.476, 7.698], [-8.442, 0.667, 7.698], [1.125, -7.618, 7.698], [-1.267, -3.476, 7.698], [-3.659, 0.667, 7.698], [-8.442, -7.618, 7.698], [-2.392, -8.285, 9.91], [-4.783, -4.142, 9.91], [-7.175, 0.0, 9.91], [-9.567, -4.142, 9.91], [-0.0, -4.142, 9.91], [-2.392, 0.0, 9.91], [-7.175, -8.285, 9.91], [-4.783, -6.97, 9.91], [-7.175, -2.827, 9.91], [-9.567, 1.315, 9.91], [-0.0, -6.97, 9.91], [-2.392, -2.827, 9.91], [-4.783, 1.315, 9.91], [-9.567, -6.97, 9.91], [-2.392, -5.458, 9.91], [-4.783, -1.315, 9.91], [-4.783, -9.6, 9.91], [-9.567, -1.315, 9.91], [-0.0, -1.315, 9.91], [0.0, -9.6, 9.91], [-7.175, -5.458, 9.91], [-3.586, -6.214, 12.112], [-5.977, -2.07, 12.105], [-8.373, 2.068, 12.109], [1.195, -6.22, 12.106], [-1.195, -2.076, 12.111], [-1.196, -10.358, 12.108], [-8.367, -6.216, 12.105], [-1.144, -7.627, 12.116], [-3.528, -3.483, 12.106], [-5.921, 0.656, 12.108], [-8.31, -3.494, 12.089], [-10.71, 0.656, 12.105], [1.249, -11.777, 12.107], [-5.92, -7.64, 12.099], [-6.032, -4.806, 12.094], [-8.429, -0.652, 12.088], [-10.817, 3.484, 12.095], [-1.25, -4.811, 12.106], [-3.638, -0.657, 12.111], [-3.637, -8.949, 12.108], [1.138, -8.943, 12.097], [-5.969, -6.226, 14.267], [-8.365, -2.073, 14.249], [-10.758, 2.08, 14.279], [-1.185, -6.22, 14.319], [-3.581, -2.07, 14.303], [-3.588, -10.366, 14.298], [1.21, -10.354, 14.277], [-3.532, -4.786, 14.31], [-5.928, -0.644, 14.307], [-5.933, -8.947, 14.314], [-10.714, -0.659, 14.276], [-1.111, -0.64, 14.311], [-1.135, -8.938, 14.296], [-8.326, -4.787, 14.297], [-3.648, -7.648, 14.299], [-5.997, -3.502, 14.265], [-8.402, 0.644, 14.302], [1.167, -7.653, 14.314], [-1.235, -3.5, 14.299], [-3.632, 0.649, 14.308], [-8.384, -7.643, 14.284], [-2.385, -8.32, 16.446], [-4.775, -4.097, 16.48], [-7.209, -0.02, 16.497], [-9.524, -4.177, 16.52], [-0.004, -4.187, 16.452], [-2.369, 0.044, 16.46], [-7.158, -8.268, 16.495], [-4.772, -6.934, 16.594], [-7.079, -2.762, 16.381], [-9.643, 1.184, 16.418], [0.119, -6.941, 16.557], [-2.172, -2.572, 16.452], [-4.709, 1.35, 16.549], [-9.515, -7.006, 16.446], [-2.595, -5.702, 16.479], [-4.859, -1.327, 16.525], [-4.753, -9.54, 16.502], [-9.633, -1.405, 16.431], [0.026, -1.35, 16.634], [-0.061, -9.641, 16.493], [-7.123, -5.397, 16.397], [-11.374, 0.971, 18.993], [-4.456, -2.203, 18.859], [-2.346, -4.114, 18.38], [-0.101, -5.897, 18.877], [-9.192, -0.957, 18.853], [-7.25, -3.042, 18.837], [-5.132, -4.99, 19.063], [-2.88, -6.895, 18.945], [-0.754, -8.72, 18.933], [1.247, -10.685, 18.622], [-9.983, -3.742, 19.164], [-7.933, -5.912, 18.65], [-5.676, -7.72, 18.939], [-3.363, -9.821, 18.75], [-3.716, 0.621, 19.002], [-1.664, -1.302, 18.952], [-8.479, -8.72, 18.965], [-8.531, 1.915, 18.473], [-6.458, -0.191, 19.123], [-11.936, 2.538, 21.385], [-4.85, -0.539, 21.421], [-2.753, -2.529, 21.303], [-0.631, -4.423, 21.304], [-9.742, 0.598, 21.32], [-7.672, -1.414, 21.393], [-5.53, -3.346, 21.363], [-3.359, -5.316, 21.32], [-1.222, -7.256, 21.372], [0.876, -9.272, 21.362], [-10.442, -2.186, 21.42], [-8.261, -4.259, 21.348], [-6.175, -6.223, 21.397], [-4.002, -8.15, 21.302], [-1.88, -10.11, 21.33], [-2.079, 0.353, 21.338], [-8.926, -7.035, 21.25], [-6.761, -9.045, 21.284], [-7.024, 1.5, 21.302], [-0.469, -0.02, 23.783], [-5.378, 1.07, 23.783], [-3.239, -0.892, 23.783], [-1.099, -2.854, 23.783], [-10.288, 2.161, 23.783], [-8.148, 0.198, 23.783], [-6.008, -1.764, 23.783], [-3.868, -3.726, 23.783], [-1.728, -5.688, 23.783], [0.412, -7.651, 23.783], [-10.917, -0.674, 23.783], [-8.777, -2.636, 23.783], [-6.637, -4.598, 23.783], [-4.497, -6.56, 23.783], [-2.357, -8.523, 23.783], [-0.218, -10.485, 23.783], [-9.407, -5.47, 23.783], [-7.267, -7.433, 23.783], [-5.127, -9.395, 23.783], [-11.421, 0.925, 26.15], [-4.372, -2.127, 26.15], [-2.232, -4.09, 26.15], [-0.092, -6.052, 26.15], [-9.281, -1.037, 26.15], [-7.141, -2.999, 26.15], [-5.001, -4.962, 26.15], [-2.861, -6.924, 26.15], [-0.721, -8.886, 26.15], [1.419, -10.848, 26.15], [-9.91, -3.872, 26.15], [-7.77, -5.834, 26.15], [-5.63, -7.796, 26.15], [-3.49, -9.758, 26.15], [-3.742, 0.707, 26.15], [-1.602, -1.255, 26.15], [-8.4, -8.668, 26.15], [-8.651, 1.797, 26.15], [-6.511, -0.165, 26.15]]}, "structure_relaxed_by_DFT": {"cell_angstrom": [[-11.958, 4.143, 0.0], [2.392, -12.428, 0.0], [0.0, 0.0, 31.65]], "elements": ["Nb", "Nb", "Nb", "Nb", "Nb", "Nb", "Nb", "Si", "Si", "Si", "Si", "Si", "Si", "Si", "Si", "Si", "Si", "Si", "Si", "Si", "Si", "Nb", "Nb", "Nb", "Nb", "Nb", "Nb", "Nb", "Si", "Si", "Si", "Si", "Si", "Si", "Si", "Si", "Si", "Si", "Si", "Si", "Si", "Si", "Nb", "Nb", "Nb", "Nb", "Nb", "Nb", "Nb", "Si", "Si", "Si", "Si", "Si", "Si", "Si", "Si", "Si", "Si", "Si", "Si", "Si", "Si", "Nb", "Nb", "Nb", "Nb", "Nb", "Nb", "Nb", "Si", "Si", "Si", "Si", "Si", "Si", "Si", "Si", "Si", "Si", "Si", "Si", "Si", "Si", "Nb", "Nb", "Nb", "Nb", "Nb", "Nb", "Nb", "Si", "Si", "Si", "Si", "Si", "Si", "Si", "Si", "Si", "Si", "Si", "Si", "Si", "Si", "Nb", "Nb", "Nb", "Nb", "Nb", "Nb", "Nb", "Si", "Si", "Si", "Si", "Si", "Si", "Si", "Si", "Si", "Si", "Si", "Si", "Si", "Si", "Au", "Au", "Au", "Au", "Au", "Au", "Au", "Au", "Au", "Au", "Au", "Au", "Au", "Au", "Au", "Au", "Au", "Au", "Au", "Au", "Au", "Au", "Au", "Au", "Au", "Au", "Au", "Au", "Au", "Au", "Au", "Au", "Au", "Au", "Au", "Au", "Au", "Au", "Au", "Au", "Au", "Au", "Au", "Au", "Au", "Au", "Au", "Au", "Au", "Au", "Au", "Au", "Au", "Au", "Au", "Au", "Au", "Au", "Au", "Au", "Au", "Au", "Au", "Au", "Au", "Au", "Au", "Au", "Au", "Au", "Au", "Au", "Au", "Au", "Au", "Au"], "positions_angstrom": [[-3.587, -6.212, 5.577], [-5.978, -2.069, 5.577], [-8.37, 2.074, 5.577], [-10.762, -2.069, 5.577], [-1.195, -2.069, 5.577], [-1.195, -10.354, 5.577], [-8.37, -6.212, 5.577], [-1.224, -7.607, 5.501], [-3.615, -3.465, 5.501], [-6.007, 0.678, 5.501], [-8.399, -3.465, 5.501], [-10.79, 0.678, 5.501], [1.168, -11.75, 5.501], [-6.007, -7.607, 5.501], [-5.949, -4.814, 5.5], [-8.341, -0.672, 5.5], [-10.733, 3.471, 5.5], [-1.166, -4.814, 5.5], [-3.558, -0.672, 5.5], [-3.558, -8.957, 5.5], [1.226, -8.957, 5.5], [-5.979, -6.212, 7.74], [-8.371, -2.07, 7.74], [-10.763, 2.073, 7.74], [-1.196, -6.212, 7.74], [-3.588, -2.07, 7.74], [-3.588, -10.355, 7.74], [1.196, -10.355, 7.74], [-3.517, -4.806, 7.698], [-5.909, -0.663, 7.698], [-5.909, -8.948, 7.698], [-10.692, -0.663, 7.698], [-1.125, -0.663, 7.698], [-1.125, -8.948, 7.698], [-8.3, -4.806, 7.698], [-3.659, -7.618, 7.698], [-6.05, -3.476, 7.698], [-8.442, 0.667, 7.698], [1.125, -7.618, 7.698], [-1.267, -3.476, 7.698], [-3.659, 0.667, 7.698], [-8.442, -7.618, 7.698], [-2.392, -8.285, 9.91], [-4.783, -4.142, 9.91], [-7.175, 0.0, 9.91], [-9.567, -4.142, 9.91], [0.0, -4.142, 9.91], [-2.392, 0.0, 9.91], [-7.175, -8.285, 9.91], [-4.783, -6.97, 9.91], [-7.175, -2.827, 9.91], [-9.567, 1.315, 9.91], [0.0, -6.97, 9.91], [-2.392, -2.827, 9.91], [-4.783, 1.315, 9.91], [-9.567, -6.97, 9.91], [-2.392, -5.458, 9.91], [-4.783, -1.315, 9.91], [-4.783, -9.6, 9.91], [-9.567, -1.315, 9.91], [0.0, -1.315, 9.91], [0.0, -9.6, 9.91], [-7.175, -5.458, 9.91], [-3.583, -6.215, 12.105], [-5.981, -2.064, 12.095], [-8.374, 2.073, 12.113], [1.201, -6.22, 12.097], [-1.195, -2.07, 12.106], [-1.191, -10.356, 12.104], [-8.361, -6.218, 12.108], [-1.141, -7.628, 12.109], [-3.532, -3.479, 12.1], [-5.926, 0.669, 12.1], [-8.308, -3.494, 12.087], [-10.714, 0.668, 12.103], [1.249, -11.766, 12.108], [-5.921, -7.639, 12.104], [-6.026, -4.806, 12.093], [-8.431, -0.645, 12.092], [-10.81, 3.486, 12.11], [-1.246, -4.809, 12.101], [-3.638, -0.654, 12.109], [-3.633, -8.95, 12.115], [1.147, -8.948, 12.098], [-5.968, -6.225, 14.287], [-8.363, -2.07, 14.25], [-10.757, 2.084, 14.318], [-1.187, -6.222, 14.324], [-3.576, -2.058, 14.315], [-3.598, -10.373, 14.328], [1.217, -10.345, 14.307], [-3.511, -4.772, 14.289], [-5.938, -0.631, 14.281], [-5.941, -8.951, 14.319], [-10.719, -0.648, 14.256], [-1.117, -0.624, 14.293], [-1.123, -8.929, 14.293], [-8.322, -4.787, 14.287], [-3.649, -7.653, 14.292], [-6.002, -3.497, 14.25], [-8.416, 0.655, 14.304], [1.162, -7.658, 14.295], [-1.261, -3.512, 14.281], [-3.645, 0.646, 14.298], [-8.394, -7.621, 14.31], [-2.391, -8.349, 16.446], [-4.735, -4.097, 16.427], [-7.246, -0.102, 16.472], [-9.49, -4.09, 16.498], [-0.036, -4.177, 16.417], [-2.358, 0.081, 16.448], [-7.159, -8.252, 16.481], [-4.798, -6.915, 16.621], [-7.071, -2.766, 16.405], [-9.69, 1.102, 16.454], [0.153, -6.878, 16.523], [-2.093, -2.493, 16.455], [-4.69, 1.357, 16.577], [-9.573, -7.028, 16.513], [-2.638, -5.776, 16.48], [-4.92, -1.37, 16.494], [-4.716, -9.489, 16.53], [-9.656, -1.41, 16.428], [0.056, -1.34, 16.691], [-0.087, -9.678, 16.518], [-7.039, -5.264, 16.391], [-11.294, 0.919, 18.981], [-4.533, -2.236, 18.799], [-2.38, -4.12, 18.271], [-0.103, -5.907, 18.835], [-9.178, -1.019, 18.841], [-7.301, -3.08, 18.856], [-5.238, -5.004, 19.031], [-2.886, -6.844, 18.927], [-0.711, -8.692, 18.842], [1.141, -10.828, 18.742], [-9.967, -3.852, 19.172], [-8.097, -6.007, 18.408], [-5.715, -7.71, 18.92], [-3.363, -9.766, 18.79], [-3.827, 0.57, 18.948], [-1.725, -1.396, 18.908], [-8.499, -8.816, 18.934], [-8.472, 1.9, 18.362], [-6.517, -0.154, 19.137], [-11.971, 2.526, 21.316], [-4.87, -0.517, 21.359], [-2.787, -2.533, 21.234], [-0.677, -4.41, 21.208], [-9.735, 0.609, 21.271], [-7.706, -1.416, 21.334], [-5.545, -3.312, 21.272], [-3.394, -5.3, 21.241], [-1.232, -7.25, 21.283], [0.836, -9.276, 21.322], [-10.48, -2.169, 21.32], [-8.249, -4.273, 21.311], [-6.192, -6.221, 21.342], [-4.01, -8.124, 21.232], [-1.885, -10.106, 21.25], [-2.094, 0.335, 21.248], [-8.94, -7.012, 21.106], [-6.803, -9.024, 21.214], [-7.056, 1.554, 21.256], [-0.481, 0.01, 23.641], [-5.391, 1.1, 23.641], [-3.251, -0.862, 23.641], [-1.111, -2.824, 23.641], [-10.3, 2.19, 23.641], [-8.16, 0.228, 23.641], [-6.02, -1.734, 23.641], [-3.88, -3.697, 23.641], [-1.74, -5.659, 23.641], [0.4, -7.621, 23.641], [-10.929, -0.644, 23.641], [-8.789, -2.606, 23.641], [-6.65, -4.569, 23.641], [-4.51, -6.531, 23.641], [-2.37, -8.493, 23.641], [-0.23, -10.456, 23.641], [-9.419, -5.441, 23.641], [-7.279, -7.403, 23.641], [-5.139, -9.365, 23.641], [-11.433, 0.955, 26.008], [-4.384, -2.098, 26.008], [-2.244, -4.06, 26.008], [-0.104, -6.022, 26.008], [-9.293, -1.008, 26.008], [-7.153, -2.97, 26.008], [-5.013, -4.932, 26.008], [-2.873, -6.894, 26.008], [-0.733, -8.857, 26.008], [1.407, -10.819, 26.008], [-9.922, -3.842, 26.008], [-7.782, -5.804, 26.008], [-5.642, -7.766, 26.008], [-3.502, -9.729, 26.008], [-3.754, 0.737, 26.008], [-1.614, -1.226, 26.008], [-8.412, -8.639, 26.008], [-8.664, 1.827, 26.008], [-6.524, -0.136, 26.008]]}, "work_of_adhesion_is_capped": "The calculated work to part is larger than the metal's own work of cohesion, so the work of adhesion is the latter. The work to part is the interface's, and a margin of under about 0.1 J/m² doesn't settle which would break first.", "run_times": ["search of a film's placings with PET-MAD (202 atoms): 170 s on 16 vCPUs (AMD EPYC).", "r²SCAN+rVV10 relaxation of a slab (202 atoms): 710 s on 60 vCPUs (Intel Xeon).", "r²SCAN+rVV10 relaxation of a slab, 4 runs (76 to 126 atoms): 150 to 1,586 s each on 16 vCPUs (AMD EPYC, Intel Xeon)."]}